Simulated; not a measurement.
{"formula": "InS", "space_group": "Pnnm", "property": "barrier to an ion's migration", "of": {"ion": "S", "charge": -2, "mechanism": "vacancy", "path": "the easiest"}, "method": {"name": "HSE06 in a supercell, on paths from nudged elastic bands in the learned potential PET-MAD", "program": "The DFT code, with UPET 0.3.1 and ASE 3.30 for the paths", "known_error": "In our tests on 21 barriers of charged defects in insulators, nearly all of them vacancies, HSE06 missed the measured one by 0.16 eV on average and was too low in 17, where r²SCAN missed by 0.13 eV."}, "notes": ["The barrier is the least energy, above the lowest form of one isolated vacancy, at which the hops that were found join into an endless path. The energy to make the vacancy, its binding to other defects, and zero-point motion are left out.", "The potential's own figures come from structures that the learned potential PET-MAD relaxed and DFT didn't. The potential was trained on r²SCAN, and has no notion of charge.", "HSE06 samples the supercell's whole zone with one special k-point.", "Within one search, any second potential only recalculates the energies, with no atom moved, and its figures aren't given here.", "The search follows a limited number of forms and hops, and can miss a lower path.", "Fixed settings of the search for hops, unless a run says otherwise: BFGS relaxes the defect's forms to 0.015 eV/Å or for 150 steps, whichever comes first. Each hop is first relaxed halfway along, in up to 5 of the roomiest ways past the atoms in between. Only hops that may bear on a barrier, and a few more, get a band, by one of those ways. Another way gets one only if its middle lies below that band's top, so a lower way can be missed. A band starts with 5 to 9 images between its ends, and has springs of 1 eV/Å² and the improved tangent. FIRE moves it to 0.3 eV/Å or for 25 steps, and then, with its top image climbing and looser limits for the others, to 0.04 eV/Å or for 80 steps. A band that passes a resting place is split there. A top image that hasn't settled is then moved on its own, by BFGS. A hop is given up if its ends relax to other places, if over 0.12 eV/Å is left on its top image, or if an atom jumps over 2.2 Å between images. In a larger cell BFGS relaxes each form and saddle to 0.01 eV/Å or for 110 steps, with a saddle kept from moving along its unstable mode, or along its band if none is found. It counts as lost there if its fastest atom's distance to one of its 4 nearest neighbours changes by over 0.3 Å. Any band still running 120 minutes into the search is stopped, and so is any relaxation at 180 minutes.", "Fixed settings of the denser bands in PET-MAD: up to 12 hops that still have no saddle, and may decide the easiest path or the barrier that was asked for, get such bands from two starts, and keep the lower. Those have 7 to 35 images between their ends, whatever number the run has set, and springs of 5 eV/Å². FIRE moves them whole for up to 250 steps, and only then do their top images climb, by BFGS. They are given up 220 minutes into the search, and in this potential the search's other two limits on time are 180 minutes longer than usual.", "Fixed settings of DFT's correction of a hop: it takes up to 10 quasi-Newton steps, which start from the potential's force constants and move no atom over 0.2 Å. They end once the next is predicted to change the energy by under 0.02 eV, or 0.06 after the last that is allowed, and that change is added. A saddle whose first forces reach 0.15 eV/Å (rms) is also tested by a step off it, if any step is left. HSE06 takes its own such steps after the semilocal functional's, from that one's geometry and force constants wherever it has settled the cell.", "The remaining notes are on the crystal's structure and ground state.", "The gap in r²SCAN is typically 20 to 30% too narrow, by our tests."], "caution": "Some of these results are doubtful; see the notes after them.", "values": {"barrier_eV": 0.61, "path_crosses_the_crystal": "in the ac plane", "hops_calculated_in_DFT": [{"between": "two S sites", "length_Å": 3.68, "saddle_above_the_lowest_form_eV": 0.61}], "neighbours_of_the_moving_ion": {"at_the_limiting_saddle": "3 In at 2.45 to 2.70 Å and 2 S at 3.21 to 3.56 Å", "nearest_other_atom_there": "In at 3.48 Å", "nearest_In_there_had_they_not_moved": "2.10 to 2.86 Å", "nearest_In_when_it_is_on_its_lattice_site": "3 at 2.53 to 2.56 Å"}, "by_the_learned_potential_alone": {"barrier_without_size_correction_eV": null, "energies_along_the_limiting_hop_without_size_correction_eV": [0.01, 0.59, 0.65, 0.91, 0.75, 0.51, 0.33, 0.61, 0.3, 0.18, 0.0], "limiting_hop_bows_by_Å": 0.4}}, "structure": {"cell": {"a": 4.706, "b": 10.657, "c": 3.964}, "sites": [["In", "4g", 0.124, 0.1194, 0], ["S", "4g", 0.042, 0.6552, 0]], "relaxed_in": "r²SCAN", "starting_structure": "a calculated one from the Materials Project"}, "ground_state": {"method": "r²SCAN", "program": "dft", "energy_above_hull_meV_per_atom": 0, "magnetic_order": "none"}, "notes_on_the_results": {"notes": ["The supercell has 64 atoms and repeats every 12.3 Å, with the crystal's lattice held. The vacancy is made by removing S²⁻, against a uniform background charge, so no polaron goes with it. The lattice is r²SCAN's, and HSE06's own could give another barrier. The potential has no notion of charge, so its own energies may be those of another charge.", "The barrier isn't corrected for the strain between the defect and its periodic copies, which is often worth 0.1 eV. The potential's correction, from a cell of 320 atoms (21.3 Å), wasn't applied, since the potential misses HSE06's energy for a form or saddle here by over 0.2 eV. With the larger cell's energies, the potential's own barrier would go from 0.91 to 0.60 eV. No elastic band was run there, and its forms and saddles were only relaxed again, so one of them may have turned into another. By a sum over point charges, the charge's interaction with its copies makes the barrier too high by about 0.5 eV divided by the static permittivity, which wasn't calculated.", "In the potential, and before any correction for the cell's size, the limiting hop has a resting place on the way, 0.58 eV below the saddle.", "For comparison, r²SCAN by the DFT code puts the limiting saddle 0.62 eV above the same form of the vacancy, in the same supercell, where HSE06 has 0.61.", "On the vacancy as r²SCAN had relaxed it, HSE06 found forces of 0.10 eV/Å (rms), and took 1 step, which moved atoms by up to 0.06 Å. On the saddle as r²SCAN had relaxed it, HSE06 found forces of 0.09 eV/Å (rms), and took 1 step, which moved atoms by up to 0.06 Å.", "Of 5 candidate hops, the potential has a finished band for 4. With no correction for the cell's size, it has the limiting hop's top at 0.91 eV. The lowest hops that this calculation left to the potential are one of 3.96 Å along c, with its top at 1.43 eV; one of 3.33 Å in the ab plane, at 1.46 eV; one of 4.71 Å along a, at 2.78 eV. Those with no finished band include one of 5.18 Å, whose roughly relaxed middle lies at 3.51 eV.", "The limiting hop has another hump, at 0.61 eV in the potential, which DFT didn't calculate, so the barrier may be higher.", "HSE06's barrier was sought only for the easiest path. In the semilocal functional, the easiest path takes 0.62 eV, and joining hops into one network in all three directions takes 1.29 eV, by a calculation that rests partly on structures which only the potential relaxed.", "The potential's own barrier has no value, since the top of a hop that may decide the barrier changes from 0.91 to 0.60 eV between supercells of 64 and 320 atoms. Taken as they stand, its energies give 0.91 eV in this supercell.", "The remaining notes are on the crystal's structure and ground state.", "The crystal's relaxation began in space group P2_1/c with 8 atoms in the primitive cell, and ended within 0.03 Å of the higher symmetry of space group Pnnm."]}, "run_times": {"this_property": ["HSE06 single point, 5 runs: from 5 s (8 atoms, 24 k-points) to 2.2 min (63 atoms, 1 k-point, charged cell) on 16 vCPUs, summing to 5.3 min.", "r²SCAN single point, 12 runs: from 5 s (8 atoms, 24 k-points) to 50 s (63 atoms, 1 k-point, charged cell) on 4 vCPUs (Intel Xeon), summing to 7.5 min.", "The learned potential PET-MAD, relaxations and nudged elastic bands for a vacancy's hops, then single points of the smaller cell in PET-OMat (63 atoms, at least 4 paths, minima and saddles relaxed again with 319 atoms): 3.6 min on 16 vCPUs (AMD EPYC).", "The learned potential PET-MAD, finite-difference Hessian to precondition DFT's steps, 2 runs (63 atoms): 58 to 60 s each on 4 vCPUs (AMD EPYC).", "Together these used 3.0 vCPU-hours."]}}